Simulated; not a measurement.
{"film": "amorphous ZnSnO₃", "guest": "Be", "charge": "+2", "method": "Plane-wave PAW DFT in our DFT code, at Γ, in fixed periodic cells with one added atom of the guest. Many starts were proposed by a learned potential, and r²SCAN found every structure here, with a cutoff of 330 eV, coarse grids and a held total spin. Energies are single points at those structures, with a free spin and the program's search for lower electronic states, in r²SCAN, r²SCAN+rVV10 and PBEsol at 570 eV, and in HSE06 and DD-PBE0 at 510 eV. (The cutoffs are smooth, and the program's warnings quote their upper ends, 10% higher.) Another method may prefer another site, spin or path than r²SCAN's. DD-PBE0 is PBE0 with 1/ε∞ of exact exchange, here 0.24. A full shell with a wide gap was tested for a magnetic state only in r²SCAN. There is no spin–orbit coupling, and no thermal or zero-point term. A cell's highest filled and lowest empty Kohn–Sham levels are given where they lie at the guest, shifted for its images, which can put them outside the gap.", "cells": "The film is modelled by 6 periodic cells, with no surface, which were chosen from 8 for a low energy and a wide gap. First the learned potential PET-MAD-S 1.6 quenched them from the melt at a median rate of about 60 K/ps, with springs to keep hot anions from pairing. r²SCAN, in an earlier build of our DFT code, then aged each by keeping whichever of over 100 local disturbances lowered it, and r²SCAN+rVV10 relaxed it to zero stress. This record uses 2 of them.", "check_against_measurements": "This film and charge haven't been checked. In the method's main check, which it missed, singly charged ions' barriers in SiO₂ and As₂Se₃ were about a quarter too low. Six looser comparisons were from 56% too low to 31% too high, and four disputed or doubtful measurements were missed by factors of 2 to 9.", "known_errors": "Cells' barriers scatter by a median 21% of their mean. A missed chain leaves a barrier too high, and a missed site too low. Searched twice as hard from another seed, 11 barriers under 2.8 eV moved by a mean of 7% (37% at worst). Higher ones are usually too high: 11 moved by a mean of 12% (39% at worst), mostly downwards. The RPA, at r²SCAN's structures, differed from 113 full shells' barriers by a mean of 4%, and VASP's r²SCAN from 14 barriers by 1%. In cells four times as large, 9 barriers at charge +1 moved by a mean of 1.4%, and 3 other saddles weren't found again. Real films have rarer and deeper traps, and other defects, than a few small cells do.", "film_alone": {"atoms_in_a_cell": {"O": 63, "Sn": 21, "Zn": 21}, "density_g_per_cm3": 6.42, "r²SCAN_permittivity_at_Γ_as_a_median_of_three_cells": {"static": 15.03, "optical": 4.12}, "gap_at_Γ_eV": {"r²SCAN": 1.27, "r²SCAN+rVV10": 1.23, "PBEsol": 0.72, "HSE06": 2.41, "DD-PBE0": 3.04}}, "definitions": "A cell's barrier is the highest top on the lowest chain of hops found that takes the guest from its lowest site to a site at least 10 Å away, and counts from the lowest site. The search, in r²SCAN, pulled the guest from the low sites in many directions, ran elastic bands between some of them, converged the saddles that mattered, and relaxed to both sides of each. The other methods were run only at the first site and r²SCAN's one or two highest tops, so they can miss their own highest. It's that atom's own barrier, with no field and no other defect. The charge is the whole cell's, and the barrier has no correction for its images. The film's strain energy is that of its atoms as they stand, with the guest taken away, over the untouched film. Its lasting change compares the last site with the first, each emptied and relaxed. Two of the film's atoms count as bonded up to 0.33 Å over their covalent radii's sum, unless both are Si, Ge, B or P and they share two or more N, O or C neighbours. A bond is listed as broken or made only if their distance also changes by over 0.5 Å, and a metal's contacts with metals, Si or Ge aren't listed.", "this_charge's_mean_energy_over_the_stablest_at_mid-gap_eV": {"r²SCAN": 0.0, "HSE06": 0.0}, "mean_barrier_eV": {"r²SCAN": 1.88, "r²SCAN+rVV10": 1.9, "PBEsol": 1.82, "HSE06": 1.84, "DD-PBE0": 1.84}, "methods_spread_percent_of_r²SCAN's": 4, "methods_agree_on_the_cells'_order": true, "rates": {"about": "log₁₀ of the rate a second of such a move, from each method's mean barrier, with an assumed prefactor of 10¹³ a second, no field, and the film and the charge unchanged. An error of 0.2 eV is 1.5 powers of ten at 400 °C.", "100 °C": {"r²SCAN": -12.4, "r²SCAN+rVV10": -12.7, "PBEsol": -11.6, "HSE06": -11.9, "DD-PBE0": -11.9, "r²SCAN's_slowest_and_fastest_cells": [-14.1, -10.8]}, "400 °C": {"r²SCAN": -1.1, "r²SCAN+rVV10": -1.2, "PBEsol": -0.6, "HSE06": -0.8, "DD-PBE0": -0.8, "r²SCAN's_slowest_and_fastest_cells": [-2.0, -0.2]}}, "by_cell": {"cell 1": {"search": "423 pulls and 26 bands met 147 sites and 35 converged saddles, in 13,959 force calls, of which the last 3,937 gained little or nothing.", "barrier_eV": {"r²SCAN": 1.76, "r²SCAN+rVV10": 1.78, "PBEsol": 1.7, "HSE06": 1.72, "DD-PBE0": 1.72}, "r²SCAN": {"lowest_site": {"film's_bonds_changed": "none", "neighbours_Å": "O 1.60, O 1.64, O 1.72, O 1.75", "guest's_Bader_charge_e": 1.76, "cell's_moment_μB": 0, "film's_strain_energy_eV": 3.06, "atoms_within_3.6_Å_of_the_guest_xyz": "O -1.51 0.53 -0.13; O -0.29 -1.54 -0.48; O 1.34 0.93 -0.54; O 0.47 -0.14 1.67; Sn 2.36 0.25 1.23; Zn -0.71 -2.03 1.79; Sn -2.36 -1.35 -1.09; O 2.56 -1.31 -0.69; Zn -2.37 0.66 1.68; Sn -1.78 2.45 -0.84; Sn 1.08 -2.60 -1.48; O 1.16 -1.01 -2.90; O -2.54 -2.07 0.77; O -1.78 -0.54 -2.82; Sn 2.57 0.24 -2.19; Zn 1.66 2.99 -0.06; O -0.76 2.17 -2.60; O -0.22 3.49 0.04; O -1.68 -0.42 3.08"}, "highest_top": {"distance_from_the_lowest_site_Å": 9.3, "film's_bonds_changed_since_then": {"broken": {"Zn–O": 4, "Sn–O": 2}, "made": {"Zn–O": 3}}, "neighbours_Å": "O 1.53, O 1.58, O 1.61", "guest's_Bader_charge_e": 1.75, "cell's_moment_μB": 0, "film's_strain_energy_eV": 4.52, "atoms_within_3.6_Å_of_the_guest_xyz": "O 0.13 -1.26 0.87; O -0.46 -0.25 -1.49; O 0.36 1.57 -0.02; O -1.02 1.06 2.17; Sn 0.21 1.67 -2.03; Zn -1.73 -1.64 1.20; Zn 2.51 -0.13 1.22; Zn -1.34 2.35 0.74; Zn 1.12 -1.31 -2.22; O 2.68 -0.72 -0.69; Zn -2.21 -0.96 -1.93; O -3.05 -1.10 -0.11; O 1.63 0.27 2.94; O 1.65 0.49 -2.93; Sn 1.07 -3.09 1.31"}, "hops": [{"top_eV": 1.74, "neighbours_at_the_top_Å": "O 1.54, O 1.59, O 1.61, Zn 2.47", "next_site_eV": 1.22, "neighbours_there_Å": "O 1.63, O 1.64, O 1.65, O 1.71, Zn 2.38", "guest_moves_Å": 2.1, "film's_largest_move_Å": 0.8}, {"top_eV": 1.69, "neighbours_at_the_top_Å": "O 1.51, O 1.56, O 1.63", "next_site_eV": 0.09, "neighbours_there_Å": "O 1.56, O 1.61, O 1.67, O 1.71", "guest_moves_Å": 3.5, "film's_largest_move_Å": 1.6, "lesser_sites_passed": 3}, {"top_eV": 1.65, "neighbours_at_the_top_Å": "O 1.55, O 1.59, O 1.65, O 2.15", "next_site_eV": 1.02, "neighbours_there_Å": "O 1.53, O 1.56, O 1.57", "guest_moves_Å": 2.8, "film's_largest_move_Å": 1.9, "lesser_sites_passed": 2}, {"top_eV": 1.47, "neighbours_at_the_top_Å": "O 1.55, O 1.61, O 1.68", "next_site_eV": 1.15, "neighbours_there_Å": "O 1.59, O 1.69, O 1.72, O 1.72", "guest_moves_Å": 1.4, "film's_largest_move_Å": 1.0}, {"top_eV": 1.66, "neighbours_at_the_top_Å": "O 1.59, O 1.60, O 1.60, Zn 2.50", "next_site_eV": 1.09, "neighbours_there_Å": "O 1.57, O 1.59, O 1.64", "guest_moves_Å": 1.4, "film's_largest_move_Å": 1.2}, {"top_eV": 1.76, "neighbours_at_the_top_Å": "O 1.53, O 1.58, O 1.61", "next_site_eV": 1.38, "neighbours_there_Å": "O 1.54, O 1.62, O 1.72, O 1.95", "guest_moves_Å": 1.5, "film's_largest_move_Å": 1.8, "lesser_sites_passed": 1}], "film's_bonds_changed_at_the_end": {"broken": {"Zn–O": 6, "Sn–O": 1}, "made": {"Zn–O": 6}}, "lasting_change_in_the_film_eV": 1.18}}, "cell 2": {"search": "6 paths that a learned potential proposed, 368 pulls and 11 bands met 148 sites and 48 converged saddles, in 11,846 force calls, of which the last 3,812 gained little or nothing.", "barrier_eV": {"r²SCAN": 2.0, "r²SCAN+rVV10": 2.02, "PBEsol": 1.93, "HSE06": 1.95, "DD-PBE0": 1.96}, "r²SCAN": {"lowest_site": {"film's_bonds_changed": {"broken": {"Zn–O": 5}, "made": {"Sn–O": 1, "Zn–O": 5}}, "neighbours_Å": "O 1.59, O 1.60, O 1.69, O 1.70", "guest's_Bader_charge_e": 1.76, "cell's_moment_μB": 0, "film's_strain_energy_eV": 3.71, "atoms_within_3.6_Å_of_the_guest_xyz": "O 1.29 -0.76 0.54; O -0.55 1.17 0.93; O -0.02 0.68 -1.55; O -1.00 -1.33 -0.31; Zn 2.57 0.20 -0.40; Zn 0.48 -2.62 -0.56; Zn -1.81 -1.47 1.46; Sn -1.56 -0.57 -2.20; Zn 1.47 -0.70 2.49; Sn -2.52 1.63 0.54; O -2.90 0.55 -1.20; O -0.31 -1.60 2.81; O -2.99 -0.02 1.57; O 0.03 -1.73 -2.91; Sn -0.18 2.19 2.69; Sn 0.30 2.44 -2.52"}, "highest_top": {"distance_from_the_lowest_site_Å": 7.6, "film's_bonds_changed_since_then": {"broken": {"Zn–O": 7, "Sn–O": 2}, "made": {"Zn–O": 7, "Sn–O": 1}}, "neighbours_Å": "O 1.53, O 1.58, O 1.62, O 2.09", "guest's_Bader_charge_e": 1.76, "cell's_moment_μB": 0, "film's_strain_energy_eV": 4.2, "atoms_within_3.6_Å_of_the_guest_xyz": "O -1.16 0.27 0.97; O 0.04 -0.87 -1.32; O 0.81 1.37 -0.30; O 1.76 -1.05 0.40; Sn 1.68 0.37 -1.77; Zn -0.04 1.72 2.08; Zn -2.57 1.30 -0.08; Sn 0.82 -2.79 0.33; O 1.53 0.77 2.53; O -0.51 -2.29 2.04; O -2.16 1.14 -1.97; Zn -1.17 -2.18 -2.15; Sn -2.09 -1.01 2.32; Sn 2.34 2.60 0.40"}, "hops": [{"top_eV": 1.77, "neighbours_at_the_top_Å": "O 1.58, O 1.60, O 1.69, O 2.10, O 2.19", "next_site_eV": 1.46, "neighbours_there_Å": "O 1.56, O 1.61, O 1.61, O 1.84", "guest_moves_Å": 3.4, "film's_largest_move_Å": 2.2, "lesser_sites_passed": 6}, {"top_eV": 1.68, "neighbours_at_the_top_Å": "O 1.54, O 1.56, O 1.65, O 2.10", "next_site_eV": 0.43, "neighbours_there_Å": "O 1.59, O 1.60, O 1.62, O 1.69", "guest_moves_Å": 1.5, "film's_largest_move_Å": 1.0, "lesser_sites_passed": 1}, {"top_eV": 1.39, "neighbours_at_the_top_Å": "O 1.51, O 1.51, O 1.61, O 2.12", "next_site_eV": 0.41, "neighbours_there_Å": "O 1.55, O 1.58, O 1.61, O 1.69", "guest_moves_Å": 2.1, "film's_largest_move_Å": 0.8, "lesser_sites_passed": 2}, {"top_eV": 1.02, "neighbours_at_the_top_Å": "O 1.52, O 1.59, O 1.60, O 2.10", "next_site_eV": 0.49, "neighbours_there_Å": "O 1.56, O 1.67, O 1.68, O 1.71, Zn 2.30", "guest_moves_Å": 2.1, "film's_largest_move_Å": 1.0, "lesser_sites_passed": 2}, {"top_eV": 2.0, "neighbours_at_the_top_Å": "O 1.53, O 1.58, O 1.62, O 2.09", "next_site_eV": 0.99, "neighbours_there_Å": "O 1.54, O 1.55, O 1.58", "guest_moves_Å": 2.9, "film's_largest_move_Å": 1.0, "lesser_sites_passed": 2}, {"top_eV": 1.69, "neighbours_at_the_top_Å": "O 1.58, O 1.62, O 1.68", "next_site_eV": 1.62, "neighbours_there_Å": "O 1.63, O 1.69, O 1.73, O 1.80, Zn 2.32", "guest_moves_Å": 1.5, "film's_largest_move_Å": 1.1, "lesser_sites_passed": 2}], "film's_bonds_changed_at_the_end": {"broken": {"Zn–O": 9}, "made": {"Zn–O": 7}}, "lasting_change_in_the_film_eV": -0.27}}}, "doubts": ["Some of these results are doubtful; see the notes after them."], "notes_on_the_results": {"doubts": ["In cell 1 the guest leaves the film damaged, so a lower way probably exists, which may be a collective one."]}, "run_times": ["further relaxations at one charge, in r²SCAN at the searches' cutoff, in our DFT code, 2 runs (106 atoms): 54 to 85 s each on one H100.", "a stretch of the search for hops, in r²SCAN at the searches' cutoff, in our DFT code, 3 runs (106 atoms): 308 to 2,074 s each on one H100.", "bands that could complete a lower chain, in r²SCAN at the searches' cutoff, in our DFT code (106 atoms): 19 s on one H100.", "single points in r²SCAN, with the search for lower states, in our DFT code, 8 runs (105 to 106 atoms): 56 to 521 s each on 8 vCPUs (AMD EPYC 9755).", "single points in r²SCAN, then r²SCAN+rVV10, then PBEsol, with the search for lower states, in our DFT code, 5 runs (106 atoms): 203 to 241 s each on 8 vCPUs (AMD EPYC 9755).", "single points in HSE06, then DD-PBE0, with the search for lower states, in our DFT code, 5 runs (106 atoms): 28 to 43 s each on one H100.", "relaxations of the film with the guest taken out, in r²SCAN at the searches' cutoff, in our DFT code, 2 runs (105 atoms): 482 to 648 s each on 4 vCPUs (AMD EPYC 9755).", "searches for saddles and their ends with a learned potential, and not DFT, 2 runs (106 atoms): 457 to 484 s each on one shared H100.", "saddles from proposed paths, in r²SCAN at the searches' cutoff, in our DFT code (106 atoms): 118 s on one H100."]}